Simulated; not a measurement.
{"material": "P6₃/mmc Ru₂B₃(10-11) on Fm-3m Cu(100)", "family": "joints between two conductors", "design": {"substrate": "Cu", "film": "Ru2B3", "fit": 1}, "method": "One abrupt interface between two stoichiometric slabs in vacuum, at 0 K, with the film strained to the substrate. Indices are on the axes of each space group's standard setting. Each crystal was relaxed beforehand in r²SCAN+rVV10 in VASP. The learned potential PET-MAD ranked its faces and endings, and with D3 chose the arrangement, and but for magnetic metals and some other magnets set the film's thinning and inner displacements and each slab's far face, which DFT holds as they are. r²SCAN+rVV10 in our DFT code (PAW, 480 eV, dipole correction) relaxed up to 6 Å on each side of the interface, and the same atoms of each slab alone, for up to three pairs of endings. The values are those of the pair with the highest work of separation less the cost of its two cuts, which is the potential's less what the bare slabs gain in DFT.", "check_against_measurements": {"summary": "The works were compared with published values for 30 pairs. The 6 pairs of solid elements, whose values rest on estimated surface energies, were 0.27 J/m² off (root mean square), but the 24 of a metal on a carbide, nitride or boride, mostly measured as liquid drops and then raised by 28% (the median by which the solid metals' calculated surface energies exceed their liquids' measured surface tensions), were 1.3 J/m² too high on average, and their differences hardly beat predicting none (1.15 against 1.26 J/m²). The work functions of 41 faces, nearly all of elements, were 0.31 eV off, and 0.11 eV too low on average. Works between other compounds, and the distance, are unchecked. About a fifth of the library was added after this comparison: most of its magnets, ordered alloys and semimetals, every crystal of over 24 atoms, and those with Pr, Nd or a noble gas.", "properties": {"work of separation": {"bar": "missed, with an error in a change of 1.18 J/m², against a bar of 0.45 and 1.44 for predicting no change", "least_change_taken_as_resolved": "1.45 J/m²"}, "contact potential": {"bar": "missed, with an error in a change of 0.41 eV, against a bar of 0.30 and 0.82 for predicting no change", "least_change_taken_as_resolved": "0.45 eV"}}}, "warnings": ["Nothing tests how far the two crystals would react in time, or whether this interface could be grown. Other faces, endings or oxygen contents can give very different values."], "substrate": {"formula": "Cu", "space_group": "Fm-3m", "lattice_lengths_A": [3.569, 3.569, 3.569], "face": "(100)", "cells_in_the_ending": 1, "outer_planes_before_relaxing": "Cu, Cu at 1.8 Å", "bare_work_function_eV": 4.61}, "film": {"formula": "Ru2B3", "space_group": "P6_3/mmc", "lattice_lengths_A": [2.907, 2.907, 12.76], "face": "(10-11)", "cells_in_the_ending": 1, "outer_planes_before_relaxing": "B₂, RuB at 0.5 Å, Ru₂ at 1.0 Å, RuB at 1.5 Å", "on_the_relaxed_bare_face": "each element's outermost atom lies at a depth of 0.0 Å for B and 0.5 Å for Ru", "note": "The lattice lengths are the unstrained crystal's, and the bare levels the strained film's.", "bare_work_function_eV": 5.22}, "fit": "2 cells of Ru₂B₃(10-11) on 12 of Cu(100), with [1-210] along [01-3], in 76.4 Å² and 184 atoms; the film is strained by +4.3% and −3.1% in the plane and −0.3% along its normal", "values": {"work_of_separation_J_per_m2": 3.78, "shortest_distance_across_A": 2.02, "contact_potential_eV": 0.61}, "standard_errors": {}, "definitions": {"work_of_separation_J_per_m2": "The energy to part the interface into two relaxed slabs, with the film still strained.", "shortest_distance_across_A": "The shortest distance between an atom of the substrate and one of the film.", "contact_potential_eV": "The film's work function less the substrate's, on the bare faces that join."}, "search": ["the learned potential PET-MAD, with D3's dispersion, relaxed 32 placings of 2 pairs of endings, and has a work of separation of 4.16 J/m² for this one", "Ru₂B₃ ends, before relaxing and in one cell of its face, in B₂, RuB at 0.5 Å, Ru₂ at 1.0 Å, RuB at 1.5 Å"], "other_endings": ["in the same DFT with Ru₂B₃ ending in Ru, RuB at 0.5 Å, B₂ at 1.0 Å, B₂ at 1.6 Å (the cut goes through a plane of Ru₂, and leaves it partly filled, with Ru), which ranks 0.58 J/m² behind: contact potential +0.33 eV and work of separation 3.32 J/m², with a bare work function of 4.94 eV for Ru₂B₃ and B–Cu nearest across (its joined cell's furthest atom, of Cu, moved 2.06 Å; less sure, for a rearranged joined cell)"], "bonding": "shortest distance across 2.02 Å (B–Cu, the film's atom first); contacts within 1.17 times their covalent radii and 0.7 Å of both atoms' shortest: B–Cu 23.5 per nm² at 2.02–2.48 Å, Ru–Cu 23.5 per nm² at 2.49–3.19 Å", "structure": {"cell_A": [[2.524, 5.048, 0.0], [-12.62, 5.048, 0.0], [0.0, 0.0, 38.4]], "symbols": "Cu Cu Cu Cu Cu Cu Cu Cu Cu Cu Cu Cu Cu Cu Cu Cu Cu Cu Cu Cu Cu Cu Cu Cu Cu Cu Cu Cu Cu Cu Cu Cu Cu Cu Cu Cu Cu Cu Cu Cu Cu Cu Cu Cu Cu Cu Cu Cu Cu Cu Cu Cu Cu Cu Cu Cu Cu Cu Cu Cu Cu Cu Cu Cu Cu Cu Cu Cu Cu Cu Cu Cu Cu Cu Cu Cu Cu Cu Cu Cu Cu Cu Cu Cu B B B Ru Ru Ru Ru B B B B B B Ru Ru Ru Ru B B B B B B Ru Ru Ru Ru B B B B B B Ru Ru Ru Ru B B B B B B Ru Ru Ru Ru B B B B B B Ru Ru Ru Ru B B B B B B Ru Ru Ru Ru B B B B B B Ru Ru Ru Ru B B B B B B Ru Ru Ru Ru B B B B B B Ru Ru Ru Ru B B B", "substrate_atoms": 84, "positions_from_the_learned_potential_A": [[-10.1, 5.05, 7.49], [-8.83, 6.31, 9.21], [-10.1, 5.05, 10.99], [-8.83, 6.31, 12.74], [-10.08, 5.0, 14.57], [-8.78, 6.25, 16.3], [-10.64, 4.55, 18.48], [-10.1, 7.57, 7.49], [-8.83, 8.83, 9.21], [-10.1, 7.57, 10.99], [-8.83, 8.83, 12.74], [-10.08, 7.52, 14.53], [-8.9, 8.71, 16.39], [-9.68, 6.94, 18.48], [-7.57, 5.05, 7.49], [-6.31, 6.31, 9.21], [-7.57, 5.05, 10.99], [-6.31, 6.31, 12.74], [-7.57, 5.01, 14.55], [-6.26, 6.22, 16.39], [-8.0, 5.0, 18.24], [-7.57, 7.57, 7.49], [-8.83, 3.78, 9.21], [-7.57, 7.57, 10.99], [-8.83, 3.79, 12.74], [-7.57, 7.54, 14.55], [-8.9, 3.72, 16.4], [-7.25, 7.38, 18.25], [-5.05, 2.52, 7.49], [-3.79, 3.78, 9.21], [-5.05, 2.52, 10.99], [-3.79, 3.79, 12.74], [-5.11, 2.57, 14.46], [-3.83, 3.8, 16.25], [-4.59, 2.34, 18.12], [-5.05, 5.05, 7.49], [-3.79, 6.31, 9.21], [-5.05, 5.05, 10.99], [-3.79, 6.31, 12.74], [-5.08, 5.06, 14.52], [-3.77, 6.29, 16.27], [-5.42, 4.75, 18.33], [-5.05, 7.57, 7.49], [-6.31, 3.78, 9.21], [-5.05, 7.57, 10.99], [-6.31, 3.79, 12.74], [-5.09, 7.56, 14.55], [-6.36, 3.72, 16.34], [-4.67, 7.41, 18.23], [-2.52, 2.52, 7.49], [-1.26, 3.78, 9.21], [-2.52, 2.52, 10.99], [-1.26, 3.79, 12.74], [-2.53, 2.56, 14.44], [-1.26, 3.85, 16.08], [-2.14, 2.64, 17.89], [-2.52, 5.05, 7.49], [-1.26, 6.31, 9.21], [-2.52, 5.05, 10.99], [-1.26, 6.31, 12.74], [-2.57, 5.07, 14.45], [-1.29, 6.38, 16.06], [-2.87, 5.0, 18.14], [-10.1, 10.09, 7.49], [-11.36, 6.31, 9.21], [-12.62, 5.05, 10.99], [-11.36, 6.31, 12.74], [-12.54, 5.04, 14.5], [-11.29, 6.26, 16.42], [-0.32, 0.25, 18.11], [0.0, 2.52, 7.49], [1.26, 3.78, 9.21], [0.0, 2.52, 10.99], [1.26, 3.79, 12.74], [0.06, 2.51, 14.49], [1.29, 3.86, 16.15], [0.7, 2.87, 18.16], [0.0, 5.05, 7.49], [-1.26, 1.26, 9.21], [0.0, 5.05, 10.99], [-1.26, 1.26, 12.74], [0.02, 5.07, 14.42], [-1.23, 1.3, 16.12], [-0.33, 5.22, 17.8], [-6.12, 4.94, 30.82], [-8.68, 7.82, 30.91], [-3.4, 3.52, 30.54], [-6.8, 6.87, 30.54], [-1.46, 2.52, 30.11], [-4.15, 5.5, 30.09], [-10.11, 8.65, 29.71], [-2.2, 4.49, 29.76], [-8.26, 7.68, 29.2], [0.42, 3.12, 29.34], [-5.75, 6.35, 28.78], [-9.76, 6.87, 28.57], [-3.2, 5.01, 28.22], [-7.79, 5.84, 28.13], [-1.26, 4.0, 27.76], [-5.26, 4.5, 27.64], [1.28, 2.66, 27.23], [-3.31, 3.47, 27.22], [-9.39, 6.68, 26.81], [-0.77, 2.15, 26.7], [-6.83, 5.33, 26.28], [-9.61, 8.39, 26.13], [-4.31, 4.0, 25.75], [-7.64, 7.35, 25.73], [-2.36, 2.97, 25.31], [-5.09, 6.01, 25.19], [0.19, 1.64, 24.77], [-3.15, 4.97, 24.76], [-9.21, 8.18, 24.36], [-0.61, 3.65, 24.22], [-6.69, 6.85, 23.82], [-10.68, 7.36, 23.66], [-4.16, 5.51, 23.28], [-8.73, 6.34, 23.27], [-2.21, 4.49, 22.87], [-6.2, 4.99, 22.75], [0.37, 3.13, 22.36], [-4.27, 3.98, 22.27], [-10.3, 7.18, 21.88], [-1.73, 2.66, 21.8], [-7.8, 5.84, 21.28], [-11.77, 6.34, 21.16], [-5.25, 4.5, 20.78], [-8.6, 7.9, 20.75], [-3.33, 3.48, 20.36], [-6.0, 6.47, 20.34], [-0.79, 2.12, 20.04], [-4.09, 5.52, 19.8], [-10.17, 8.74, 19.41], [-1.35, 4.03, 19.31], [-4.86, 7.46, 30.82], [-9.94, 5.3, 30.91], [-2.14, 6.04, 30.54], [-8.07, 4.35, 30.54], [-0.2, 5.04, 30.11], [-5.41, 2.97, 30.09], [-11.38, 6.13, 29.71], [-3.46, 1.96, 29.76], [-9.52, 5.15, 29.2], [-0.84, 0.6, 29.34], [-7.01, 3.83, 28.78], [-8.5, 9.39, 28.57], [-4.46, 2.49, 28.22], [-6.53, 8.36, 28.13], [-2.52, 1.47, 27.76], [-3.99, 7.02, 27.64], [0.02, 0.13, 27.23], [-2.04, 6.0, 27.22], [-8.13, 9.2, 26.81], [0.5, 4.67, 26.7], [-5.57, 7.85, 26.28], [-10.87, 5.86, 26.13], [-3.04, 6.53, 25.75], [-8.9, 4.83, 25.73], [-1.09, 5.5, 25.31], [-6.36, 3.49, 25.19], [1.45, 4.16, 24.77], [-4.41, 2.45, 24.76], [-10.47, 5.66, 24.36], [-1.87, 1.13, 24.23], [-7.95, 4.33, 23.82], [-11.94, 4.84, 23.66], [-5.42, 3.0, 23.28], [-7.47, 8.87, 23.26], [-3.47, 1.97, 22.87], [-4.94, 7.51, 22.75], [-0.89, 0.61, 22.36], [-3.01, 6.5, 22.29], [-11.55, 4.66, 21.88], [-0.46, 5.16, 21.82], [-6.54, 8.36, 21.28], [-10.49, 8.87, 21.17], [-4.01, 7.01, 20.8], [-9.85, 5.38, 20.78], [-2.06, 5.99, 20.42], [-7.25, 3.94, 20.37], [0.51, 4.64, 20.06], [-5.4, 2.96, 19.85], [-11.47, 6.23, 19.39], [-2.72, 1.5, 19.49]], "relaxed_positions_A": [[-10.1, 5.05, 7.49], [-8.83, 6.31, 9.21], [-10.1, 5.05, 10.99], [-8.83, 6.31, 12.74], [-10.09, 5.01, 14.58], [-8.77, 6.25, 16.34], [-10.54, 4.64, 18.45], [-10.1, 7.57, 7.49], [-8.83, 8.83, 9.21], [-10.1, 7.57, 10.99], [-8.83, 8.83, 12.74], [-10.07, 7.52, 14.55], [-8.89, 8.71, 16.43], [-9.68, 7.02, 18.49], [-7.57, 5.05, 7.49], [-6.31, 6.31, 9.21], [-7.57, 5.05, 10.99], [-6.31, 6.31, 12.74], [-7.57, 5.02, 14.56], [-6.27, 6.25, 16.42], [-7.97, 5.04, 18.31], [-7.57, 7.57, 7.49], [-8.83, 3.78, 9.21], [-7.57, 7.57, 10.99], [-8.83, 3.79, 12.74], [-7.56, 7.55, 14.57], [-8.89, 3.74, 16.44], [-7.21, 7.42, 18.35], [-5.05, 2.52, 7.49], [-3.79, 3.78, 9.21], [-5.05, 2.52, 10.99], [-3.79, 3.79, 12.74], [-5.1, 2.57, 14.48], [-3.82, 3.8, 16.28], [-4.61, 2.36, 18.13], [-5.05, 5.05, 7.49], [-3.79, 6.31, 9.21], [-5.05, 5.05, 10.99], [-3.79, 6.31, 12.74], [-5.09, 5.06, 14.54], [-3.78, 6.3, 16.28], [-5.43, 4.8, 18.32], [-5.05, 7.57, 7.49], [-6.31, 3.78, 9.21], [-5.05, 7.57, 10.99], [-6.31, 3.79, 12.74], [-5.09, 7.57, 14.55], [-6.36, 3.74, 16.36], [-4.66, 7.42, 18.26], [-2.52, 2.52, 7.49], [-1.26, 3.78, 9.21], [-2.52, 2.52, 10.99], [-1.26, 3.79, 12.74], [-2.52, 2.56, 14.46], [-1.24, 3.85, 16.12], [-2.15, 2.66, 17.93], [-2.52, 5.05, 7.49], [-1.26, 6.31, 9.21], [-2.52, 5.05, 10.99], [-1.26, 6.31, 12.74], [-2.57, 5.07, 14.46], [-1.29, 6.38, 16.09], [-2.9, 5.03, 18.17], [-10.1, 10.09, 7.49], [-11.36, 6.31, 9.21], [-12.62, 5.05, 10.99], [-11.36, 6.31, 12.74], [-12.55, 5.04, 14.53], [-11.29, 6.25, 16.44], [-0.31, 0.2, 18.16], [0.0, 2.52, 7.49], [1.26, 3.78, 9.21], [0.0, 2.52, 10.99], [1.26, 3.79, 12.74], [0.06, 2.51, 14.51], [1.3, 3.86, 16.19], [0.6, 2.84, 18.16], [0.0, 5.05, 7.49], [-1.26, 1.26, 9.21], [0.0, 5.05, 10.99], [-1.26, 1.26, 12.74], [0.03, 5.07, 14.44], [-1.23, 1.3, 16.18], [-0.35, 5.23, 17.86], [-6.14, 4.93, 30.87], [-8.7, 7.81, 30.96], [-3.42, 3.51, 30.59], [-6.82, 6.86, 30.59], [-1.48, 2.51, 30.16], [-4.17, 5.49, 30.14], [-10.13, 8.64, 29.76], [-2.22, 4.48, 29.81], [-8.27, 7.67, 29.25], [0.4, 3.11, 29.38], [-5.77, 6.34, 28.83], [-9.78, 6.86, 28.62], [-3.22, 5.0, 28.27], [-7.81, 5.83, 28.18], [-1.28, 3.99, 27.81], [-5.28, 4.49, 27.69], [1.26, 2.65, 27.28], [-3.33, 3.47, 27.27], [-9.41, 6.67, 26.86], [-0.79, 2.14, 26.75], [-6.85, 5.32, 26.32], [-9.63, 8.38, 26.18], [-4.33, 3.99, 25.8], [-7.66, 7.34, 25.78], [-2.38, 2.96, 25.36], [-5.11, 6.01, 25.24], [0.17, 1.63, 24.82], [-3.16, 4.97, 24.81], [-9.23, 8.18, 24.41], [-0.62, 3.63, 24.27], [-6.71, 6.84, 23.87], [-10.69, 7.35, 23.72], [-4.16, 5.49, 23.33], [-8.75, 6.33, 23.31], [-2.21, 4.48, 22.92], [-6.21, 4.98, 22.79], [0.36, 3.12, 22.4], [-4.27, 3.96, 22.32], [-10.31, 7.16, 21.93], [-1.76, 2.66, 21.83], [-7.82, 5.83, 21.33], [-11.78, 6.33, 21.21], [-5.24, 4.48, 20.83], [-8.61, 7.88, 20.8], [-3.32, 3.46, 20.41], [-6.01, 6.45, 20.39], [-0.8, 2.09, 20.09], [-4.1, 5.49, 19.85], [-10.24, 8.7, 19.49], [-1.39, 4.04, 19.37], [-4.88, 7.45, 30.87], [-9.96, 5.29, 30.96], [-2.16, 6.03, 30.59], [-8.09, 4.34, 30.59], [-0.22, 5.03, 30.16], [-5.43, 2.96, 30.14], [-11.39, 6.12, 29.76], [-3.48, 1.96, 29.81], [-9.54, 5.14, 29.25], [-0.86, 0.59, 29.38], [-7.03, 3.82, 28.83], [-8.52, 9.39, 28.62], [-4.48, 2.48, 28.27], [-6.55, 8.35, 28.18], [-2.54, 1.47, 27.81], [-4.01, 7.01, 27.69], [-0.0, 0.12, 27.28], [-2.06, 5.99, 27.27], [-8.15, 9.2, 26.86], [0.48, 4.66, 26.75], [-5.59, 7.85, 26.32], [-10.89, 5.85, 26.18], [-3.06, 6.52, 25.8], [-8.92, 4.82, 25.78], [-1.11, 5.49, 25.36], [-6.38, 3.48, 25.24], [1.43, 4.15, 24.82], [-4.43, 2.44, 24.81], [-10.49, 5.65, 24.41], [-1.88, 1.12, 24.27], [-7.97, 4.32, 23.86], [-11.95, 4.82, 23.71], [-5.42, 2.98, 23.33], [-7.48, 8.85, 23.31], [-3.48, 1.96, 22.92], [-4.95, 7.5, 22.79], [-0.9, 0.6, 22.4], [-3.01, 6.49, 22.35], [-11.56, 4.64, 21.93], [-0.48, 5.16, 21.87], [-6.56, 8.36, 21.33], [-10.51, 8.85, 21.25], [-4.0, 6.98, 20.86], [-9.86, 5.36, 20.83], [-2.05, 5.97, 20.48], [-7.26, 3.91, 20.41], [0.51, 4.63, 20.11], [-5.41, 2.94, 19.89], [-11.47, 6.23, 19.44], [-2.75, 1.51, 19.52]], "largest_force_eV_per_A": 0.033}, "run_times": ["structure search with the learned potential PET-MAD and D3 (184 atoms): 511 s on 16 vCPUs (AMD EPYC).", "r²SCAN+rVV10 relaxation of a slab in our DFT code, 5 runs (84 to 184 atoms): 81 to 1,080 s each on 16 vCPUs (AMD EPYC).", "r²SCAN+rVV10 single point of a slab in our DFT code, 2 runs (184 atoms): 374 to 436 s each on 60 vCPUs (AMD EPYC).", "r²SCAN+rVV10 single point of a slab in our DFT code, 3 runs (84 to 100 atoms): 84 to 226 s each on 16 vCPUs (AMD EPYC, Intel Xeon)."]}